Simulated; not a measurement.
{"formula": "Zn3(PO4)2", "space_group": "P2_1/c", "property": "effective masses", "method": {"name": "r²SCAN without spin–orbit coupling or phonons, as the bare bands' conductivity masses, averaged over each edge's carriers at 300 K", "program": "The DFT code and BoltzTraP2 26.3.1", "known_error": "In our tests against HSE06 with spin–orbit coupling, r²SCAN's mean masses were 8% off for the electrons of 12 semiconductors and 13% off for the holes of nine, which were mostly too light."}, "notes": ["A carrier's mass is the harmonic mean over directions.", "The distance to the next band is the least at one k-point, among the states within 0.1 eV of the edge.", "Coordinates of k are in the reciprocal axes of the conventional cell.", "The remaining notes are on the crystal's structure and ground state.", "The gap in r²SCAN is typically 20 to 30% too narrow, by our tests."], "structure": {"cell": {"a": 5.042, "b": 8.426, "c": 8.656, "beta": 119.97}, "sites": [["Zn", "2a", 0, 0, 0], ["Zn", "4e", 0.0419, 0.1386, 0.6187], ["P", "4e", 0.3367, 0.6912, 0.3046], ["O", "4e", 0.184, 0.6425, 0.7487], ["O", "4e", 0.1923, 0.5794, 0.1411], ["O", "4e", 0.2753, 0.6315, 0.4503], ["O", "4e", 0.3167, 0.1976, 0.1261]], "relaxed_in": "r²SCAN", "starting_structure": "a calculated one from the Materials Project"}, "values": {"electron_mass_mₑ": 0.45, "electron_masses_by_direction_mₑ": {"at 10° from a": 0.42, "along b": 0.45, "at 10° from the normal to the ab plane": 0.49}, "electron_density_of_states_mass_mₑ": 0.44, "effective_density_of_conduction_states_at_300_K_per_cm3": 7.4e+18, "conduction_bottom_at": "Γ", "distance_to_the_next_conduction_band_eV": 2.15, "hole_mass_mₑ": 2.8, "hole_masses_by_direction_mₑ": {"along b": 1.4, "at 15° from c": 3.1, "at 15° from the normal to the bc plane": 13}, "hole_density_of_states_mass_mₑ": 3.3, "effective_density_of_valence_states_at_300_K_per_cm3": 1.5e+20, "valence_top_at": "zone-boundary point k = (0.5, 0, 0)", "distance_to_the_next_valence_band_eV": 0.11}, "ground_state": {"method": "r²SCAN", "program": "dft", "energy_above_hull_meV_per_atom": 0, "magnetic_order": "none"}, "run_times": {"this_property": ["r²SCAN single point with band energies, 6 runs (26 atoms, 36 k-points): from 6 s (bands at 55 k-points) to 45 s (bands at 286 k-points) on 16 vCPUs (AMD EPYC), summing to 2.2 min.", "BoltzTraP2, band interpolation and Boltzmann transport (26 atoms, 7 bands, 597 irreducible k-points): 29 s on 4 vCPUs (AMD EPYC).", "Together these used 37 vCPU-minutes."]}}